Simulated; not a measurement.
{"series": "F atoms through sheets with a Stone–Wales defect", "what_changes": "the sheet", "about": "These values are gathered from the members' own records, and the series may have further members that aren't given here. A pair of members is compared in the methods that have both. The methods disagree on it if two put it in opposite orders, each by more than any stated margin, and it's otherwise too close to tell if one is within that margin. Signs are counted likewise. A percentage is null where the mean size is within the margin. Agreement between methods doesn't show that they're right.", "quantities": [{"quantity": "the barrier for one neutral atom to pass through, from where it lands on the upper face (0 where it falls into the opening; a low one can hide a deep trap, as it leaves out the energy to get away), in eV", "methods_and_checks": ["Plane-wave PAW DFT in VASP 6.6.1, on a neutral, free-standing sheet. r²SCAN+rVV10 (in TaS₂ and NbS₂, rev-vdW-DF2) relaxed the minima and paths, which the learned potential PET-MAD-S 1.6 proposed, and the other functionals are single points at its structures. Energies are static, with no zero-point terms. This kind missed its only measured barrier: r²SCAN+rVV10 gives 4.2 eV for H through flat graphene, four times the 1.0 eV that one lab infers for it (Sun et al., arXiv:1912.09220), perhaps of another process. H's binding to graphene is within 3% of a value inferred from its lifetime on graphite, and Si's bond in graphene's vacancy within 4% of its imaged length. Six of seven observed sites or moments are right. The exception is H on h-BN, which is seen on B in a thin film, and here rests unbonded. Nothing is checked for the chalcogenides, or for a barrier at a defect. The search can miss a lower path or minimum. Two random cases that were searched again, harder and from another seed, gave the same within 1 meV, which is too few to say how often. The cell's size is still untested for atoms. The other functionals are at the main one's lattice constant, so part of their spread is strain. In graphene and h-BN, RPBE gains about 0.8 eV for each Å by which the sheet's bonds lengthen in all, which can be most of a low barrier, and rev-vdW-DF2 a third of that. "], "members": [{"member": "graphene", "note": "In r²SCAN+rVV10 the top lies 3.1 eV over the free atom, so a landed atom leaves the sheet more easily than it passes, unless leaving has as high a barrier, which wasn't calculated.", "r²SCAN+rVV10": 5.61, "HSE06+D3(BJ)": 5.7, "rev-vdW-DF2": 5.66, "RPBE+D3(0)": 5.85}, {"member": "monolayer h-BN", "note": "In the atom's deepest minimum the rotated bond has turned back, so the defect is gone, which gains the sheet alone 7.1 eV in r²SCAN+rVV10. So no binding energy is given.", "r²SCAN+rVV10": 3.49, "HSE06+D3(BJ)": 3.53, "rev-vdW-DF2": 3.45, "RPBE+D3(0)": 3.64}], "agreement": {"margin": 0.1, "all methods": {"on_each_member's_sign": {"agree": 2, "disagree": 0}, "on_each_pair's_order": {"agree": 1, "disagree": 0}}, "HSE06+D3(BJ) against r²SCAN+rVV10": {"on_each_member's_sign": {"agree": 2, "disagree": 0}, "on_each_pair's_order": {"agree": 1, "disagree": 0}, "mean_difference": 0.065, "mean_absolute_difference_as_percent_of_the_mean_size": 1.4, "mean_absolute_difference_in_changes_between_members_as_percent_of_their_mean_size": 2.4}, "rev-vdW-DF2 against r²SCAN+rVV10": {"on_each_member's_sign": {"agree": 2, "disagree": 0}, "on_each_pair's_order": {"agree": 1, "disagree": 0}, "mean_difference": 0.005, "mean_absolute_difference_as_percent_of_the_mean_size": 1.0, "mean_absolute_difference_in_changes_between_members_as_percent_of_their_mean_size": 4.2}, "RPBE+D3(0) against r²SCAN+rVV10": {"on_each_member's_sign": {"agree": 2, "disagree": 0}, "on_each_pair's_order": {"agree": 1, "disagree": 0}, "mean_difference": 0.195, "mean_absolute_difference_as_percent_of_the_mean_size": 4.3, "mean_absolute_difference_in_changes_between_members_as_percent_of_their_mean_size": 4.2}}}]}